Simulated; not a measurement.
{"material": "amorphous CaZrO₃ on 4H-SiC", "family": "amorphous insulators on GaN and silicon carbide", "design": {"channel": "4H-SiC", "host": "Zr", "guest": "Ca", "share": 0.5, "nitrogen": 0}, "what": "one cell of amorphous CaZrO₃", "formula": "Ca21Zr21O63", "method": "Quenched from the melt with the learned potential PET-MAD, which also gave the vibrations, and relaxed with its cell in r²SCAN (our DFT code). The gap with vibrations is from one snapshot, so its difference from the gap at rest is noisy. A gap is at Γ. It passes over one filled level for every 20 anions, and up to as many empty ones that are spread over fewer than ten atoms. The optical permittivity is from r²SCAN in VASP.", "check_against_measurements": {"summary": "Barriers for holes were compared with 18 photoemission values from three groups, mostly of simple oxides on GaN. A change of insulator within one group's values was 0.63 eV off, against 1.03 eV for predicting no change, but among the metal oxides alone it was hardly better than predicting no change. Barriers for electrons failed the same check (1.6 eV off, no better than no change), and oxynitrides, the interface's own dipole and the other properties are unchecked.", "properties": {"barrier for holes": {"bar": "missed, with an error in a change of 0.63 eV, where 0.5 was allowed and predicting no change gives 1.03", "least_change_taken_as_resolved": "0.65 eV"}}, "failed": {"barrier for electrons": "an error in a change of 1.63 eV, against a bar of 0.50 and 1.60 for predicting no change"}}, "known_limit": "Against 12 measured cases on GaN and SiC, ten of this method's conduction edges were within about 0.8 eV, as often high as low. MgO's was about 3 eV too low, and that of an oxide of Al and Ti 1.5 eV too high. So a change in the barrier for electrons between insulators was no better than predicting none.", "caveats": ["By our own rule, a cell is partly crystallised if its cations' strongest Bragg peak is over half a perfect crystal's. Glassy ones have 0.15 to 0.4 of it, and some lie between.", "The hybrid's gaps of these glasses can miss those of real films by about 2 eV either way. Silica's is 9.9 eV against a measured 8.9 (Afanas'ev and Stesmans, 2000), and MgO's barriers on GaN are 2.3 eV for holes and 0.1 for electrons, against a measured 1.2 and 2.8 (Supardan and colleagues, 2019)."], "quench_ps": 13.8, "partly_crystallised": false, "density_g_cm3": 4.083, "optical_permittivity_zz": 3.7, "gap_ev": {"r2scan": 4.289, "hse06": 5.302, "dielectric_dependent_pbe0": 6.227, "dielectric_dependent_pbe0_with_vibrations": 5.941}, "cations": {"Ca": {"anions_around": 6.143, "median_bond_angstrom": 2.388}, "Zr": {"anions_around": 5.952, "median_bond_angstrom": 2.104}}, "largest_force_left_ev_angstrom": 0.044, "structure_from_learned_potential": {"lattice_angstrom": [[11.566, 0.0, 0.0], [0.0, 11.566, 0.0], [0.0, 0.0, 11.566]], "sites_fractional": [["Ca", 0.0417, 0.463, 0.4266], ["O", 0.7936, 0.1564, 0.2631], ["Ca", 0.6826, 0.7038, 0.2881], ["Zr", 0.3736, 0.9495, 0.555], ["Ca", 0.0038, 0.9663, 0.5555], ["Zr", 0.0927, 0.5029, 0.7176], ["O", 0.7957, 0.9075, 0.9089], ["Zr", 0.2055, 0.9706, 0.9934], ["Zr", 0.8491, 0.0021, 0.3063], ["O", 0.0122, 0.0311, 0.3586], ["Zr", 0.0517, 0.1585, 0.8228], ["O", 0.7393, 0.4342, 0.8645], ["O", 0.9573, 0.5, 0.091], ["O", 0.3015, 0.9935, 0.7154], ["O", 0.8748, 0.5865, 0.3424], ["O", 0.2543, 0.4697, 0.802], ["O", 0.1953, 0.8704, 0.5444], ["Ca", 0.104, 0.6628, 0.1542], ["O", 0.1041, 0.8605, 0.089], ["O", 0.9643, 0.5464, 0.8355], ["Zr", 0.0687, 0.1985, 0.3209], ["Ca", 0.8067, 0.6027, 0.528], ["O", 0.3675, 0.0113, 0.3965], ["Ca", 0.8358, 0.7775, 0.7587], ["Ca", 0.3192, 0.3345, 0.9289], ["O", 0.4442, 0.1849, 0.9649], ["Zr", 0.8324, 0.4699, 0.2291], ["O", 0.9784, 0.3576, 0.2598], ["O", 0.9776, 0.285, 0.952], ["O", 0.1743, 0.6681, 0.703], ["O", 0.5411, 0.8575, 0.4944], ["O", 0.0091, 0.2637, 0.4703], ["Zr", 0.5669, 0.2493, 0.6108], ["O", 0.7106, 0.3468, 0.1172], ["Ca", 0.5487, 0.4469, 0.4286], ["O", 0.2202, 0.2717, 0.3459], ["Zr", 0.3672, 0.4467, 0.6559], ["Zr", 0.6353, 0.2611, 0.2515], ["Ca", 0.6179, 0.2934, 0.939], ["O", 0.3691, 0.2746, 0.7375], ["O", 0.8611, 0.1421, 0.8108], ["O", 0.495, 0.7203, 0.9568], ["Ca", 0.8644, 0.3453, 0.7422], ["Ca", 0.5258, 0.8197, 0.7896], ["O", 0.5571, 0.4254, 0.6691], ["Ca", 0.8132, 0.2386, 0.4588], ["O", 0.7192, 0.6557, 0.8836], ["O", 0.5191, 0.9852, 0.8772], ["Ca", 0.1708, 0.2545, 0.5857], ["O", 0.9074, 0.7179, 0.0087], ["O", 0.2167, 0.3983, 0.0861], ["O", 0.7217, 0.8871, 0.3445], ["O", 0.1659, 0.5831, 0.3274], ["Zr", 0.5175, 0.0464, 0.0483], ["Zr", 0.7163, 0.9023, 0.5327], ["O", 0.0679, 0.3216, 0.7417], ["O", 0.0297, 0.0266, 0.9478], ["O", 0.5027, 0.4574, 0.9309], ["Zr", 0.5138, 0.6834, 0.5667], ["Zr", 0.7159, 0.0511, 0.8292], ["Zr", 0.1786, 0.8428, 0.7193], ["O", 0.6876, 0.9266, 0.7041], ["O", 0.2247, 0.1271, 0.8956], ["O", 0.2458, 0.8436, 0.8875], ["Zr", 0.4165, 0.7699, 0.0995], ["Ca", 0.6946, 0.78, 0.0262], ["O", 0.0138, 0.8645, 0.7395], ["O", 0.681, 0.1099, 0.9983], ["O", 0.1992, 0.457, 0.5743], ["O", 0.3545, 0.953, 0.0852], ["O", 0.0854, 0.0983, 0.6698], ["Ca", 0.5315, 0.9536, 0.3127], ["O", 0.7336, 0.2904, 0.6147], ["Ca", 0.292, 0.451, 0.2616], ["Ca", 0.3995, 0.1995, 0.3702], ["O", 0.4741, 0.0856, 0.6156], ["Ca", 0.2275, 0.6625, 0.4994], ["O", 0.9585, 0.5053, 0.6006], ["Ca", 0.3095, 0.639, 0.8782], ["O", 0.5992, 0.2178, 0.4284], ["O", 0.5966, 0.1789, 0.7766], ["O", 0.0533, 0.1801, 0.148], ["Zr", 0.4078, 0.1125, 0.792], ["O", 0.5283, 0.1251, 0.21], ["O", 0.735, 0.5892, 0.1301], ["Zr", 0.9481, 0.8839, 0.0094], ["O", 0.8429, 0.7957, 0.5566], ["O", 0.443, 0.5993, 0.7345], ["O", 0.5, 0.6728, 0.2132], ["O", 0.5685, 0.89, 0.1282], ["Zr", 0.5991, 0.5399, 0.8065], ["O", 0.8618, 0.9522, 0.1392], ["O", 0.3918, 0.7934, 0.641], ["Ca", 0.8675, 0.1508, 0.0579], ["O", 0.8162, 0.0365, 0.4902], ["O", 0.4008, 0.5654, 0.5066], ["Ca", 0.5545, 0.5092, 0.1126], ["O", 0.416, 0.3262, 0.5241], ["O", 0.6297, 0.6222, 0.4472], ["O", 0.6494, 0.6759, 0.6765], ["Zr", 0.8479, 0.5542, 0.9567], ["O", 0.7287, 0.3899, 0.347], ["O", 0.4908, 0.3752, 0.253], ["Zr", 0.0557, 0.3479, 0.0893], ["O", 0.2825, 0.6657, 0.0777]]}, "structure_after_r2scan": {"lattice_angstrom": [[11.305, -0.063, -0.036], [-0.063, 11.343, 0.166], [-0.036, 0.166, 11.944]], "sites_fractional": [["Ca", 0.0791, 0.451, 0.4203], ["O", 0.8014, 0.1528, 0.2348], ["Ca", 0.6304, 0.7355, 0.312], ["Zr", 0.3914, 0.9487, 0.5504], ["Ca", 0.0557, 0.0045, 0.4844], ["Zr", 0.0882, 0.52, 0.7024], ["O", 0.7706, 0.9003, 0.9091], ["Zr", 0.195, 0.9367, 0.976], ["Zr", 0.8593, 0.9954, 0.2755], ["O", 0.0347, 0.0289, 0.2967], ["Zr", 0.0313, 0.0967, 0.8102], ["O", 0.7318, 0.4184, 0.8536], ["O", 0.9539, 0.5421, 0.1068], ["O", 0.3236, 0.9665, 0.7163], ["O", 0.9288, 0.5925, 0.3495], ["O", 0.2347, 0.4712, 0.7945], ["O", 0.2076, 0.8826, 0.5359], ["Ca", 0.0835, 0.6819, 0.2033], ["O", 0.0894, 0.8359, 0.0743], ["O", 0.9429, 0.5402, 0.8007], ["Zr", 0.0845, 0.2091, 0.2858], ["Ca", 0.8437, 0.6022, 0.5178], ["O", 0.375, 0.0285, 0.4016], ["Ca", 0.8343, 0.7798, 0.7646], ["Ca", 0.2468, 0.2942, 0.9015], ["O", 0.421, 0.1723, 0.9556], ["Zr", 0.8366, 0.5018, 0.2422], ["O", 0.9861, 0.3656, 0.2619], ["O", 0.9408, 0.3618, 0.9685], ["O", 0.126, 0.6896, 0.6646], ["O", 0.56, 0.8647, 0.5034], ["O", 0.0494, 0.2183, 0.4548], ["Zr", 0.5736, 0.2493, 0.6106], ["O", 0.7196, 0.3746, 0.1176], ["Ca", 0.5499, 0.4715, 0.4165], ["O", 0.2299, 0.3034, 0.299], ["Zr", 0.3721, 0.4474, 0.6628], ["Zr", 0.6457, 0.2731, 0.2453], ["Ca", 0.5948, 0.2911, 0.9417], ["O", 0.3419, 0.2645, 0.7282], ["O", 0.8535, 0.1421, 0.8305], ["O", 0.4774, 0.7126, 0.9917], ["Ca", 0.8663, 0.337, 0.7418], ["Ca", 0.4394, 0.805, 0.816], ["O", 0.5528, 0.4129, 0.6946], ["Ca", 0.8321, 0.2373, 0.4485], ["O", 0.6885, 0.6029, 0.9582], ["O", 0.5197, 0.9747, 0.8784], ["Ca", 0.1688, 0.2431, 0.6102], ["O", 0.8936, 0.7086, 0.9494], ["O", 0.2158, 0.428, 0.0458], ["O", 0.7282, 0.8991, 0.3492], ["O", 0.1906, 0.5942, 0.3412], ["Zr", 0.5072, 0.0442, 0.0511], ["Zr", 0.749, 0.9136, 0.5276], ["O", 0.0655, 0.2667, 0.7653], ["O", 0.0155, 0.0377, 0.977], ["O", 0.484, 0.4578, 0.9441], ["Zr", 0.5364, 0.6877, 0.5934], ["Zr", 0.699, 0.0435, 0.8314], ["Zr", 0.1668, 0.8637, 0.7089], ["O", 0.7232, 0.9593, 0.6863], ["O", 0.2139, 0.086, 0.8724], ["O", 0.2473, 0.8127, 0.8677], ["Zr", 0.4021, 0.7659, 0.1262], ["Ca", 0.6881, 0.7764, 0.0446], ["O", 0.0241, 0.8922, 0.8177], ["O", 0.6701, 0.1111, 0.9992], ["O", 0.2073, 0.4516, 0.5779], ["O", 0.3402, 0.941, 0.0706], ["O", 0.094, 0.0417, 0.662], ["Ca", 0.5549, 0.0051, 0.3274], ["O", 0.7443, 0.2744, 0.6029], ["Ca", 0.3114, 0.4961, 0.2288], ["Ca", 0.4005, 0.2258, 0.3617], ["O", 0.4784, 0.0894, 0.6179], ["Ca", 0.2487, 0.6758, 0.5036], ["O", 0.9681, 0.4617, 0.5866], ["Ca", 0.3098, 0.5791, 0.9366], ["O", 0.6127, 0.1914, 0.4048], ["O", 0.5846, 0.183, 0.78], ["O", 0.0616, 0.2143, 0.1169], ["Zr", 0.4077, 0.1063, 0.7897], ["O", 0.5244, 0.144, 0.189], ["O", 0.7223, 0.6256, 0.1923], ["Zr", 0.9354, 0.872, 0.9931], ["O", 0.8586, 0.7911, 0.5703], ["O", 0.4358, 0.5986, 0.7518], ["O", 0.4687, 0.6466, 0.2387], ["O", 0.5514, 0.8884, 0.158], ["Zr", 0.593, 0.5347, 0.8266], ["O", 0.8463, 0.8968, 0.1374], ["O", 0.3898, 0.7808, 0.624], ["Ca", 0.8691, 0.1792, 0.0349], ["O", 0.8598, 0.0354, 0.4602], ["O", 0.4212, 0.5692, 0.529], ["Ca", 0.5725, 0.5226, 0.107], ["O", 0.4403, 0.3324, 0.52], ["O", 0.6516, 0.632, 0.474], ["O", 0.6529, 0.6839, 0.7248], ["Zr", 0.8541, 0.529, 0.9467], ["O", 0.7391, 0.3956, 0.3496], ["O", 0.5016, 0.3829, 0.2536], ["Zr", 0.0539, 0.3886, 0.0919], ["O", 0.2623, 0.6623, 0.1106]]}, "run_times": ["r²SCAN and HSE06 on the channel's crystal in our DFT code (8 atoms): 8 s on 16 vCPUs (Intel Xeon).", "melt, quench and vibrations of the glass with PET-MAD, 6 runs (105 atoms): 1,659 to 1,747 s each on 4 vCPUs (AMD EPYC).", "r²SCAN relaxation of the glass in our DFT code, 6 runs (105 atoms): 138 to 1,186 s each on 16 vCPUs (AMD EPYC, Intel Xeon).", "levels of the glass in our DFT code, once with HSE06 and twice with dielectric-dependent PBE0, 6 runs (105 atoms): 215 to 471 s each on 16 vCPUs (AMD EPYC, Intel Xeon).", "melt and quench of the insulator on the channel with PET-MAD, 10 runs (275 atoms): 671 to 1,191 s each on 16 vCPUs (AMD EPYC, Intel Xeon).", "r²SCAN relaxation of the stack in our DFT code, 10 runs (371 atoms): 197 to 833 s each on 16 vCPUs (AMD EPYC, Intel Xeon)."]}